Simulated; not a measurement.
{"formula": "Tl2MgMnBr6", "space_group": "P2_1/c", "property": "relaxed structure and formation energy", "method": {"name": "r²SCAN+U+rVV10 (U = 1.7 eV on Mn)", "program": "our DFT code", "known_error": "On oxides and halides with a U in our tests, it missed measured formation enthalpies by 0.03 eV per atom and volumes by 2% on average. Its competing phases and elements may have used any of our builds. Put on one zero, their energies agreed within 0.13 meV per atom in nine of ten, but about one magnetic run in fifty ended in another state."}, "notes": ["A learned potential took the relaxation's first steps, and DFT finished it. No distortion of lower symmetry was looked for, except any that an order of spins or orbitals brings, so the crystal may be unstable against one.", "The values with spin–orbit coupling rest on a further run, with no atom moved and the spins started along c. All the others leave it out. In our tests on six compounds, our DFT code and VASP differed by 0.01 eV per atom on average in the coupling's effect on the formation energy.", "The hull is built from a list of measured and predicted phases of these elements, in the same method. Most of those were relaxed by a learned potential and then loosely by DFT, which in a few left the potential's cell as it was.", "The energies of the metals with a U, and of O₂, F₂ and Cl₂, each have a shift that is fitted to measured formation enthalpies.", "A label such as Br1 counts that element's sites, in the structure's order.", "Our list of phases has no other structure of this formula, so none was compared.", "In our tests on five chlorides and bromides, the gap in r²SCAN with a U was up to 1.5 eV too narrow.", "r²SCAN+U+rVV10 can choose the wrong magnetic order, or give one to a crystal that really has none."], "values": {"formation_energy_eV_per_atom": -1.256, "energy_above_hull_meV_per_atom": 35, "band_gap_eV": 3.66, "gap_is_direct": false, "least_direct_gap_eV": 3.9, "density_g_per_cm3": 5.61, "volume_Å3_per_atom": 28.65, "magnetic_order": "antiferromagnetic", "kind_of_order_is_decided_in_this_method": true, "net_moment_μB_per_formula_unit": 0.0, "formation_energy_with_spin_orbit_eV_per_atom": -1.217, "band_gap_with_spin_orbit_eV": 3.59, "dimensions_of_bonding": 3, "is_polar": false, "nearest_neighbours_Å": {"Mg–Br": 2.66, "Mn–Br": 2.68, "Tl–Br": 3.3}, "neighbours": {"Tl": "8 Br at 3.30 to 3.54 Å [1 more Br at 4.03 Å]", "Mg": "6 Br (2 at 2.66 and 4 at 2.67 Å) [MgBr₆ octahedron]", "Mn": "6 Br (2 at 2.68 and 4 at 2.69 Å) [MnBr₆ octahedron]", "Br1": "1 Mg at 2.67 Å, 1 Mn at 2.69 Å and 2 Tl at 3.30 and 3.33 Å", "Br2": "1 Mg at 2.67 Å, 1 Mn at 2.68 Å and 3 Tl (1 at 3.31 and 2 at 3.54 Å)", "Br3": "1 Mg at 2.66 Å, 1 Mn at 2.69 Å and 3 Tl (1 at 3.31 and 2 at 3.54 Å)"}, "lowest_mixture_of_other_formulas": [{"formula": "TlMgBr3", "space_group": "Pnma", "share_of_atoms": 0.5, "formation_energy_eV_per_atom": -1.424, "structure_is_by_analogy": true}, {"formula": "TlMnBr3", "space_group": "Pnma", "share_of_atoms": 0.5, "formation_energy_eV_per_atom": -1.159, "structure_is_by_analogy": true}], "energy_above_that_mixture_meV_per_atom": 35}, "structure": {"cell": {"a": 7.277, "b": 7.467, "c": 12.81, "beta": 124.58}, "sites": [["Tl", "4e", 0.2673, 0.0615, 0.75], ["Mg", "2a", 0, 0, 0], ["Mn", "2d", 0.5, 0, 0.5], ["Br", "4e", 0.1813, 0.001, 0.2492], ["Br", "4e", 0.233, 0.7036, 0.0324], ["Br", "4e", 0.3304, 0.2021, 0.0327]], "relaxed_in": "r²SCAN+U+rVV10 (U = 1.7 eV on Mn)", "before_relaxation": {"source": "a calculated one from the Alexandria database", "space_group": "P2_1/c", "cell": {"a": 7.412, "b": 7.582, "c": 12.975, "beta": 124.79}, "sites": [["Tl", "4e", 0.265, 0.0597, 0.7504], ["Mg", "2a", 0, 0, 0], ["Mn", "2d", 0.5, 0, 0.5], ["Br", "4e", 0.1838, 0.004, 0.2502], ["Br", "4e", 0.24, 0.706, 0.0326], ["Br", "4e", 0.3268, 0.2077, 0.0328]]}}, "notes_on_the_results": {"notes": ["Through its 8 Br, Tl shares faces with 1 Mg and 1 Mn, edges with 4 Tl, 2 Mg and 2 Mn, and corners with 6 Tl, 1 Mg and 1 Mn. Through its 6 Br, Mg shares faces with 2 Tl, edges with 4 Tl, and corners with 2 Tl and 6 Mn. Through its 6 Br, Mn shares faces with 2 Tl, edges with 4 Tl, and corners with 2 Tl and 6 Mg.", "The formation energy is relative to hcp Tl, hcp Mg, Mn's fitted energy and solid Br₂.", "Occupations of the d shells' natural orbitals, out of 1 for each spin, with U = 1.7 eV on Mn: Mn, majority 1.00 × 3, 0.99 × 2 and minority 0.09 × 2, 0.03 × 3.", "The band gap is indirect, from a point near k = (0.13, 0.34, −0.17) to Γ. The least direct gap lies at a point near k = (0, 0.08, 0.09). Here k is in the reciprocal axes of the conventional cell."]}, "run_times": {"relaxation_and_ground_state": ["The learned potential PET-OMat, first guess at the structure, which DFT may not use (20 atoms): 7 s on 4 vCPUs (AMD EPYC).", "Our DFT code, r²SCAN+U+rVV10 single point, 11 runs (spin-polarised): from 7 s (20 atoms, 16 k-points, light settings) to 21 s (40 atoms, 9 k-points, light settings) on 16 vCPUs (Intel Xeon), summing to 2.3 min.", "Our DFT code, r²SCAN+U+rVV10 single point (20 atoms, 12 k-points, spin-polarised, light settings): 23 s on 4 vCPUs (Intel Xeon).", "Our DFT code, r²SCAN+U+rVV10 relaxation, 3 runs (20 atoms, spin-polarised): from 29 s (18 k-points, 6 steps) to 68 s (72 k-points, 2 steps) on 16 vCPUs (Intel Xeon), summing to 2.3 min.", "Our DFT code, r²SCAN+U+rVV10 single point with band energies, 6 runs (20 atoms, spin-polarised): from 14 s (12 k-points, bands at 16 k-points) to 51 s (72 k-points, bands at 45 k-points) on 16 vCPUs, summing to 3.6 min.", "Our DFT code, r²SCAN+U+rVV10+SOC single point with band energies (20 atoms, 12 k-points, bands at 16 k-points): 45 s on 16 vCPUs (Intel Xeon).", "Together these used 2.4 vCPU-hours."]}}